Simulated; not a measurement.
{"formula": "BaPt2ZnGa", "space_group": "I-4m2", "property": "plasma frequency and Fermi velocity", "method": {"name": "r²SCAN", "program": "The DFT code and BoltzTraP2 26.3.1", "known_error": "In our tests on 28 metals, its plasma frequencies missed the measured ones by 13% in the median and were mostly too high, most of all in the magnets Fe and FeSn, at 1.7 and 2.6 times the measured."}, "notes": ["BoltzTraP2 interpolated the bands from 180 irreducible k-points. The sums over the Fermi surface are at 300 K, without spin–orbit coupling. The plasma frequency is Drude's, unscreened. All electrons are taken to have one mean free path λ, which isn't calculated. Correlations that make electrons heavier are left out."], "values": {"plasma_frequency_eV": 5.01, "rms_fermi_velocity_1e5_m_per_s": 6.76, "resistivity_times_mean_free_path_1e-16_ohm_m2": 13.9, "lowest_plasma_frequency_eV": 4.43, "highest_plasma_frequency_eV": 5.27, "resistivity_times_mean_free_path_along_best_axis_1e-16_ohm_m2": 12.5, "resistivity_times_mean_free_path_along_worst_axis_1e-16_ohm_m2": 18.0}, "structure": {"cell": {"a": 4.38, "c": 10.999}, "sites": [["Ba", "2a", 0, 0, 0], ["Pt", "4e", 0, 0, 0.372], ["Zn", "2c", 0, 0.5, 0.25], ["Ga", "2d", 0, 0.5, 0.75]], "relaxed_in": "r²SCAN", "starting_structure": "a calculated one from the Alexandria database"}, "ground_state": {"method": "r²SCAN", "program": "dft", "energy_above_hull_meV_per_atom": 48, "magnetic_order": "none"}, "notes_on_the_results": {"notes": ["The plasma frequency is 5.27 eV in the ab plane and 4.43 along c, with a root mean square of 5.01. On their own k-mesh, these sums have 0.44 states per eV and atom at the Fermi level.", "The resistivity times λ is 12.5 × 10⁻¹⁶ Ω m² in the ab plane and 18.0 along c, with a harmonic mean of 13.9."]}, "run_times": {"this_property": ["r²SCAN single point with band energies, 3 runs (5 atoms, 512 k-points): from 21 s (bands at 89 k-points) to 36 s (bands at 320 k-points) on 4 vCPUs (AMD EPYC), summing to 86 s.", "BoltzTraP2, band interpolation and Boltzmann transport, 2 runs (5 atoms, 4 bands): 10 s (180 irreducible k-points) and 11 s (89 irreducible k-points) on 4 vCPUs (AMD EPYC).", "Together these used 7.1 vCPU-minutes."]}}